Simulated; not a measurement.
{"formula": "KAgF4", "space_group": "I4/mcm", "property": "Seebeck coefficient against doping and temperature", "of": {"carriers": "holes"}, "method": {"name": "Boltzmann equation at a constant relaxation time, on r²SCAN's bands with spin–orbit coupling", "program": "The DFT code and BoltzTraP2 26.3.1", "known_error": "In our only tests with gaps over 1 eV in r²SCAN, on three oxides and TiCoSb, whose gaps reach 2.2 eV, it fell short of all 14 measured coefficients, typically by a third."}, "notes": ["BoltzTraP2 interpolated the bands from 51 k-points that symmetry leaves distinct, and misses further points near the edges by about 1 meV.", "Each mass is that of one parabolic band with as many holes and the same conductivity or Seebeck coefficient.", "The values without an axis are for grains of all orientations side by side.", "While one sign of carrier conducts, the coefficient depends on how the relaxation time changes with energy, and not on its length. The second set of values has scattering in proportion to the density of states, which in doped crystals missed measurements by more, nearly always falling short, and sometimes had the wrong sign.", "Doping only moves the Fermi level in the static crystal's bands, which is crude at 10²¹ per cm³. Phonon drag and polarons are left out, and whether the crystal can be so doped or so heated isn't calculated.", "The remaining notes are on the crystal's structure and ground state.", "In our tests on oxides and fluorides of Cu or Ag that is beyond divalent, the gap in r²SCAN was typically 45 to 65% narrower than HSE06's, which may itself be too wide."], "caution": "Some of these results are doubtful; see the notes after them.", "structure": {"cell": {"a": 5.821, "c": 11.643}, "sites": [["K", "4a", 0, 0, 0.25], ["Ag", "4d", 0, 0.5, 0], ["F", "16l", 0.1679, 0.6679, 0.1146]], "relaxed_in": "r²SCAN", "starting_structure": "a measured one from the Crystallography Open Database"}, "values": {"net_doping_per_cm3": [1e+18, 1e+19, 1e+20, 1e+21], "seebeck_coefficient_microvolt_per_K": {"300 K": [744, 546, 353, 189], "600 K": [835, 637, 439, 243], "900 K": [858, 660, 462, 262]}, "seebeck_coefficient_with_scattering_by_density_of_states_microvolt_per_K": {"300 K": [627, 430, 237, 83], "600 K": [762, 564, 367, 183], "900 K": [818, 620, 422, 228]}, "seebeck_coefficient_by_axis_microvolt_per_K": {"a": {"300 K": [750, 552, 359, 194], "600 K": [839, 640, 442, 246], "900 K": [861, 662, 464, 264]}, "c": {"300 K": [696, 498, 304, 138], "600 K": [790, 592, 394, 200], "900 K": [829, 630, 432, 234]}}, "conductivity_over_relaxation_time_1e18_per_ohm_m_s": {"300 K": [0.0051, 0.05, 0.49, 4.3], "600 K": [0.0035, 0.035, 0.34, 3.3], "900 K": [0.0026, 0.026, 0.25, 2.4]}, "conductivity_over_relaxation_time_by_axis_1e18_per_ohm_m_s": {"a": {"300 K": [0.0067, 0.067, 0.66, 5.8], "600 K": [0.0048, 0.048, 0.48, 4.5], "900 K": [0.0036, 0.036, 0.36, 3.4]}, "c": {"300 K": [0.0018, 0.017, 0.17, 1.2], "600 K": [0.0008, 0.008, 0.079, 0.69], "900 K": [0.0005, 0.005, 0.049, 0.45]}}, "fermi_level_below_the_valence_band_top_eV": {"300 K": [-0.15, -0.09, -0.03, 0.04], "600 K": [-0.38, -0.26, -0.14, -0.02], "900 K": [-0.63, -0.45, -0.27, -0.09]}, "conductivity_mass_in_electron_masses": {"300 K": [5.6, 5.6, 5.7, 6.6], "600 K": [8.2, 8.2, 8.2, 8.6], "900 K": [11, 11, 11, 12]}, "seebeck_mass_in_electron_masses": {"300 K": [6.9, 7.0, 7.2, 8.7], "600 K": [7.0, 7.0, 7.0, 6.9], "900 K": [5.6, 5.6, 5.6, 5.4]}, "highest_power_factor_over_relaxation_time_1e10_W_per_m_K2_s": {"300 K": 15, "600 K": 19, "900 K": 17}, "doping_at_that_power_factor_per_cm3": {"300 K": 1e+21, "600 K": 1e+21, "900 K": 1e+21}, "seebeck_coefficient_at_that_power_factor_microvolt_per_K": {"300 K": 189, "600 K": 243, "900 K": 262}, "gap_of_these_bands_eV": 2.18}, "ground_state": {"method": "r²SCAN", "program": "dft", "energy_above_hull_meV_per_atom": 0, "magnetic_order": "none"}, "notes_on_the_results": {"notes": ["The holes are so heavy that they may hop rather than move in bands, which the calculation assumes.", "The bands have a gap of 2.18 eV, against a gap of 2.20 eV without spin–orbit coupling.", "Within 0.3 eV of their top, the valence bands have maxima at the zone-boundary point k = (0, 0, 1) (one valley), at Γ (one valley, 0.07 eV lower), at the zone-boundary point k = (0.5, 0.5, 0) (2 valleys, 0.07 eV lower) and at the zone-boundary point k = (0.5, 0.5, 0.5) (2 valleys, 0.14 eV lower). Here k is in the reciprocal axes of the conventional cell. Valleys with a barrier of under 15 meV between them count as one.", "The highest power factor is sought among the dopings of 10¹⁷ to 10²¹ per cm³ that give the coefficient the carriers' own sign, and leave the Fermi level within 0.5 eV of the gap. At 300, 600 and 900 K it is still rising at one of those limits."]}, "run_times": {"this_property": ["r²SCAN+SOC single point with band energies, 2 runs (12 atoms, 75 k-points): 9 s (bands at 27 k-points) and 16 s (bands at 64 k-points) on 16 vCPUs (AMD EPYC).", "BoltzTraP2, band interpolation and Boltzmann transport (12 atoms, 13 bands, 51 irreducible k-points): 6 s on 4 vCPUs (Intel Xeon).", "BoltzTraP2, band interpolation and search for valleys (12 atoms, 13 bands, 51 irreducible k-points): 2 s on 4 vCPUs (Intel Xeon).", "Together these used 7.2 vCPU-minutes."]}}